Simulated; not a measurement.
{"formula": "MgAg5In2", "space_group": "I4/mmm", "property": "orbital make-up of the electronic states", "method": {"name": "r²SCAN, with Löwdin's projections of the states", "program": "our DFT code", "known_error": "In our tests on 61 crystals, our DFT code and VASP agreed within 0.05 eV on a centre and 1 point on a share nine times in ten, but another choice of orbitals often changes a share by 10 to 60% of itself, and typically moves a centre by 0.1 eV, or by 0.3 for an early metal's d and 0.7 for a metal's p."}, "notes": ["Our DFT code projects the states on free atoms' orbitals, made orthogonal by Löwdin's method, and our own script averages over energy, so counts and shares are approximate.", "A shell's centre is the mean energy of the middle 80% of its filled states, over all its element's atoms, and its marks are the means around their 10% and 90% points. Its count includes its share of the bonds, so a formally empty shell has one too.", "Energies are from the Fermi level, and states are counted down to −12 eV, or −17 for In 5s and In 5p. A shell may have gaps between its marks, so its centre is a mean and needn't be a level. Weight in a distant band can pull a mark far out, and the centre too.", "Densities of states are of both spins, and are converged to about 5%, except beside narrow peaks and in dips. Those at the Fermi level are averaged over about 0.1 eV, so beside a steep edge they take in its tail.", "The rest of the states lies in shells that aren't named, such as most elements' outer s, or in no orbital, as between the atoms. Most metals' empty p shells aren't projected on, so their neighbours' counts and shares take in part of that weight.", "These states are calculated without spin–orbit coupling, which would split In 5p."], "values": {"filled_shells": {"Ag 4d": {"electrons_per_atom": 9.8, "centre_eV": -5.26, "lower_mark_eV": -6.2, "upper_mark_eV": -4.1}, "In 5s": {"electrons_per_atom": 1.4, "centre_eV": -5.97, "lower_mark_eV": -8.4, "upper_mark_eV": -1.3}, "In 5p": {"electrons_per_atom": 2.7, "centre_eV": -3.28, "lower_mark_eV": -6.5, "upper_mark_eV": -0.6}}, "states_at_the_fermi_level_per_eV_per_atom": 0.26, "mean_states_per_eV_per_atom_in_ranges_from_the_fermi_level": {"−1.5 to 0 eV": 0.29, "−0.3 to 0 eV": 0.26, "0 to 0.3 eV": 0.26, "0 to 1.5 eV": 0.26}, "shares_at_the_fermi_level_percent": {"In 5p": 45, "In 5s": 11, "Ag 4d": 10, "the rest": 34}, "states_at_the_fermi_level_per_eV_per_atom_of_its_element": {"Ag 4d": 0.042, "In 5s": 0.11, "In 5p": 0.46}}, "structure": {"cell": {"a": 6.281, "c": 7.562}, "sites": [["Mg", "2a", 0, 0, 0], ["Ag", "2b", 0, 0, 0.5], ["Ag", "8f", 0.25, 0.25, 0.25], ["In", "4c", 0, 0.5, 0]], "relaxed_in": "r²SCAN", "starting_structure": "a calculated one from the Alexandria database"}, "ground_state": {"method": "r²SCAN", "program": "our DFT code", "energy_above_hull_meV_per_atom": 27, "magnetic_order": "none"}, "notes_on_the_results": {"notes": ["Within 1.5 eV of the Fermi level the density of states, per eV and atom and averaged over about 0.1 eV, is highest (0.35) at −1.05 eV. Within 1.5 eV of the Fermi level it is lowest (0.25) at +0.70 eV."]}, "run_times": {"this_property": ["Our DFT code, r²SCAN single point with density of states (8 atoms, 8×8×8 k-mesh, 15×15×15 k-mesh for the density of states): 20 s on 16 vCPUs (AMD EPYC)."]}}